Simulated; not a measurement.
{"formula": "BaTeS3", "space_group": "Pnma", "property": "Bader charges", "method": {"name": "r²SCAN+rVV10, with Bader's analysis of the density", "program": "our DFT code", "known_error": "In our tests on over 100 crystals, our DFT code's and VASP's mean charges of an element differed by 0.01 e in the median, and by about 0.3 e at most, in perchlorates, where our DFT code's match a calculation with all the electrons."}, "notes": ["A Bader charge is not an oxidation state: in a salt it's usually smaller, and in an alloy it also counts how the atoms share the space.", "Our own script averages the atoms' charges, and gives any maximum of the density on a bond between two like atoms of a non-metal or metalloid to those atoms.", "The values leave out spin–orbit coupling.", "The remaining notes are on the crystal's structure and ground state.", "The gap in r²SCAN+rVV10 is typically 20 to 30% too narrow, by our tests."], "structure": {"cell": {"a": 7.441, "b": 6.913, "c": 10.972}, "sites": [["Ba", "4c", 0.2447, 0.25, 0.0869], ["Te", "4c", 0.477, 0.25, 0.7552], ["S", "4c", 0.1302, 0.25, 0.5552], ["S", "8d", 0.1235, 0.5139, 0.8416]], "relaxed_in": "r²SCAN+rVV10", "starting_structure": "a calculated one from the Materials Project"}, "values": {"mean_charges_e": {"Ba": 1.55, "Te": 1.17, "S": -0.91}, "mean_basin_volumes_Å3": {"Ba": 27.7, "Te": 22.2, "S": 30.4}}, "ground_state": {"method": "r²SCAN+rVV10", "program": "our DFT code", "energy_above_hull_meV_per_atom": 0, "magnetic_order": "none"}, "run_times": {"this_property": ["Our DFT code, r²SCAN+rVV10 single point with Bader charges (20 atoms, 72 k-points): 15 s on 16 vCPUs (AMD EPYC)."]}}